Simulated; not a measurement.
{"formula": "FeSO3", "space_group": "Pnma", "property": "magnetic ground state among collinear orders", "method": {"name": "r²SCAN+U (U = 2.5 eV on Fe)", "program": "dft", "known_error": "On oxides and halides with a U in our tests, it told rightly whether a magnet has a net moment or is an antiferromagnet in 158 of 184, missed measured ordered moments by 0.3 μB on average, and gave an order to 10 of 11 that really have none. Its competing phases and elements may have used any of our builds. Put on one zero, their energies agreed within 0.13 meV per atom in nine of ten, but about one magnetic run in fifty ended in another state."}, "notes": ["The moments are spins alone, and a site's is that within a sphere whose radius is about 0.4 of its atom's shortest bond.", "In our tests on oxides, the gap in r²SCAN with a U missed measured ones by 0.5 eV on average, and was about as often too wide as too narrow."], "caution": "Some of these results are doubtful; see the notes after them.", "values": {"magnetic_order": "antiferromagnetic", "kind_of_order_is_decided_in_this_method": true, "net_moment_μB_per_formula_unit": 0.0, "site_moments_μB": {"Fe": [3.48, -3.48]}, "list_of_orders": [{"order": "the ground state's order (spins opposed in all of the Fe–Fe pairs at 3.81 Å, all at 3.90 Å and none at 6.10 Å)", "energy_meV_per_magnetic_atom": -7.3}, {"order": "spins opposed in half of the Fe–Fe pairs at 3.81 Å, all at 3.90 Å and none at 6.10 Å", "energy_meV_per_magnetic_atom": -6.5}, {"order": "spins opposed in none of the Fe–Fe pairs at 3.81 Å, all at 3.90 Å and none at 6.10 Å", "energy_meV_per_magnetic_atom": -5.7}, {"order": "spins opposed in all of the Fe–Fe pairs at 3.81 Å, half at 3.90 Å and all at 6.10 Å", "energy_meV_per_magnetic_atom": -4.5}, {"order": "parallel spins", "energy_meV_per_magnetic_atom": 0}]}, "structure": {"cell": {"a": 6.104, "b": 7.612, "c": 4.868}, "sites": [["Fe", "4a", 0, 0, 0], ["S", "4c", 0.0568, 0.25, 0.4815], ["O", "4c", 0.0813, 0.25, 0.7983], ["O", "8d", 0.1897, 0.0883, 0.3837]], "relaxed_in": "r²SCAN+U (U = 2.5 eV on Fe)", "starting_structure": "a calculated one from the Open Quantum Materials Database"}, "ground_state": {"method": "r²SCAN+U", "program": "dft", "energy_above_hull_meV_per_atom": 105}, "notes_on_the_results": {"notes": ["By their coarse meshes of k-points, the list's energies can be several meV off.", "Another structure of this formula, a measured one (COD 2106264) in space group R-3, lies 20 meV per atom below the crystal.", "Spins are opposed in all of the Fe–Fe pairs at 3.81 Å and in all at 3.90 Å. The spins form alternating (110) layers, 2.4 Å apart.", "This is the lowest state found from 18 collinear starts. The list's distances and energies, per Fe, are from rougher runs with fewer k-points, on the structure relaxed from parallel spins. With the full k-points, and relaxed only where that promised a gain, this state lies 7.3 meV per Fe below parallel spins. Relaxing this order promised next to no gain, so its structure is the one to which the parallel start relaxed. The list leaves out further states, from −4.2 up.", "The electrons with a U may settle in several states, and this is the lowest that a search found in this cell."]}}